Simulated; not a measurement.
{"material": "amorphous Al₀.₇Si₀.₃O₀.₃₇N₀.₈₆ on GaN", "family": "amorphous insulators on GaN and silicon carbide", "design": {"channel": "GaN", "host": "Al", "guest": "Si", "share": 0.3, "nitrogen": 0.7}, "what": "one cell of amorphous Al₀.₇Si₀.₃O₀.₃₇N₀.₈₆", "formula": "Al42N52O21Si18", "method": "Quenched from the melt with the learned potential PET-MAD, which also gave the vibrations, and relaxed with its cell in r²SCAN (our DFT code). The gap with vibrations is from one snapshot, so its difference from the gap at rest is noisy. A gap is at Γ. It passes over one filled level for every 20 anions, and up to as many empty ones that are spread over fewer than ten atoms. Our DFT code is version 0.2.0, and VASP is version 6.6.1, in our patched build r10. PET-MAD gives forces in two ways, as the gradient of its energy and by a quicker direct prediction, which needn't agree with it. This cell was quenched with the gradient, and the glasses in the method's own check against measurements with the direct forces. The optical permittivity is from r²SCAN in VASP.", "check_against_measurements": {"summary": "Barriers for holes were compared with 18 photoemission values from three groups, mostly of simple oxides on GaN. A change of insulator within one group's values was 0.63 eV off, against 1.03 eV for predicting no change, but among the metal oxides alone it was hardly better than predicting no change. Barriers for electrons failed the same check (1.6 eV off, no better than no change), and oxynitrides, the interface's own dipole and the other properties are unchecked.", "properties": {"barrier for holes": {"bar": "missed, with an error in a change of 0.63 eV, where 0.5 was allowed and predicting no change gives 1.03", "least_change_taken_as_resolved": "0.65 eV"}}, "failed": {"barrier for electrons": "an error in a change of 1.63 eV, against a bar of 0.50 and 1.60 for predicting no change"}}, "known_limit": "Against 12 measured cases on GaN and SiC, ten of this method's conduction edges were within about 0.8 eV, as often high as low. MgO's was about 3 eV too low, and that of an oxide of Al and Ti 1.5 eV too high. So a change in the barrier for electrons between insulators was no better than predicting none.", "caveats": ["By our own rule, a cell is partly crystallised if its cations' strongest Bragg peak is over half a perfect crystal's. Glassy ones have 0.15 to 0.4 of it, and some lie between.", "The hybrid's gaps of these glasses can miss those of real films by about 2 eV either way. Silica's is 9.9 eV against a measured 8.9 (Afanas'ev and Stesmans, 2000), and MgO's barriers on GaN are 2.3 eV for holes and 0.1 for electrons, against a measured 1.2 and 2.8 (Supardan and colleagues, 2019)."], "quench_ps": 13.8, "partly_crystallised": false, "density_g_cm3": 2.944, "optical_permittivity_zz": 3.766, "gap_ev": {"r2scan": 3.104, "hse06": 3.927, "dielectric_dependent_pbe0": 4.797, "dielectric_dependent_pbe0_with_vibrations": 4.53}, "cations": {"Al": {"anions_around": 4.095, "median_bond_angstrom": 1.871}, "Si": {"anions_around": 4.0, "median_bond_angstrom": 1.728}}, "largest_force_left_ev_angstrom": 0.019, "structure_from_learned_potential": {"lattice_angstrom": [[11.531, 0.0, 0.0], [0.0, 11.531, 0.0], [0.0, 0.0, 11.531]], "sites_fractional": [["O", 0.7619, 0.9175, 0.7359], ["N", 0.2704, 0.9435, 0.1517], ["N", 0.9504, 0.7383, 0.3744], ["Al", 0.2894, 0.7711, 0.5909], ["Al", 0.8517, 0.8777, 0.6176], ["Si", 0.4915, 0.2336, 0.0677], ["N", 0.9489, 0.1129, 0.9587], ["N", 0.1166, 0.7291, 0.1155], ["Al", 0.3137, 0.2326, 0.2783], ["N", 0.7029, 0.0058, 0.1497], ["Al", 0.8127, 0.7975, 0.4167], ["Si", 0.8948, 0.2952, 0.7801], ["N", 0.1677, 0.4088, 0.6131], ["Al", 0.4377, 0.2616, 0.6331], ["Si", 0.644, 0.9645, 0.2883], ["N", 0.5297, 0.9349, 0.5452], ["Al", 0.6602, 0.703, 0.2216], ["Si", 0.154, 0.3354, 0.0738], ["O", 0.0811, 0.5451, 0.2578], ["Al", 0.408, 0.411, 0.4431], ["Al", 0.7865, 0.8796, 0.0831], ["Al", 0.4544, 0.8196, 0.9522], ["N", 0.0638, 0.792, 0.8668], ["Si", 0.3167, 0.1986, 0.9023], ["N", 0.0805, 0.3386, 0.3801], ["O", 0.5814, 0.1398, 0.9873], ["Al", 0.964, 0.6983, 0.7706], ["O", 0.5133, 0.2879, 0.7631], ["N", 0.1808, 0.1407, 0.254], ["N", 0.7853, 0.7016, 0.8228], ["N", 0.2495, 0.879, 0.71], ["N", 0.1884, 0.1997, 0.9857], ["N", 0.4007, 0.1526, 0.1569], ["O", 0.5126, 0.5223, 0.8435], ["N", 0.4106, 0.7687, 0.4678], ["Si", 0.5553, 0.5077, 0.6036], ["N", 0.3151, 0.7364, 0.9603], ["Al", 0.4723, 0.6623, 0.7713], ["Si", 0.703, 0.3498, 0.0324], ["Al", 0.4238, 0.9864, 0.1724], ["Si", 0.52, 0.0579, 0.6225], ["O", 0.8512, 0.943, 0.4775], ["Al", 0.8352, 0.0412, 0.8314], ["Al", 0.6335, 0.1966, 0.8058], ["N", 0.7415, 0.7566, 0.5568], ["O", 0.2882, 0.265, 0.7794], ["N", 0.703, 0.8272, 0.3064], ["N", 0.5532, 0.6523, 0.6391], ["N", 0.5811, 0.5674, 0.2365], ["Al", 0.7763, 0.1459, 0.2077], ["N", 0.5815, 0.3396, 0.1166], ["Al", 0.0102, 0.8084, 0.2417], ["Si", 0.4295, 0.9164, 0.4312], ["N", 0.024, 0.5508, 0.7838], ["Al", 0.2855, 0.5057, 0.6812], ["Al", 0.2928, 0.5543, 0.972], ["O", 0.2985, 0.4759, 0.8368], ["O", 0.3324, 0.716, 0.2363], ["Al", 0.295, 0.681, 0.3882], ["N", 0.9906, 0.7904, 0.6366], ["N", 0.3139, 0.6619, 0.7142], ["Al", 0.2617, 0.787, 0.1158], ["O", 0.5043, 0.3255, 0.3451], ["N", 0.9202, 0.3674, 0.9159], ["Al", 0.6582, 0.467, 0.8354], ["N", 0.793, 0.1854, 0.7784], ["N", 0.4996, 0.9503, 0.3034], ["O", 0.0665, 0.9277, 0.3059], ["Al", 0.7889, 0.6324, 0.9818], ["Al", 0.5554, 0.4977, 0.0885], ["O", 0.9833, 0.5798, 0.5393], ["N", 0.1387, 0.4741, 0.0076], ["Al", 0.2782, 0.1126, 0.5147], ["Al", 0.2313, 0.7583, 0.8221], ["N", 0.0314, 0.2272, 0.7753], ["Si", 0.6202, 0.0062, 0.0219], ["N", 0.6987, 0.5025, 0.9996], ["Al", 0.0656, 0.5789, 0.1192], ["O", 0.5809, 0.0634, 0.7496], ["Si", 0.6956, 0.8326, 0.8325], ["O", 0.6674, 0.3247, 0.895], ["Al", 0.16, 0.2747, 0.702], ["Al", 0.2376, 0.0956, 0.1121], ["Al", 0.1986, 0.9865, 0.3017], ["N", 0.6845, 0.4811, 0.6786], ["O", 0.9486, 0.0059, 0.7014], ["N", 0.3655, 0.0936, 0.6497], ["N", 0.5543, 0.7845, 0.8398], ["Si", 0.006, 0.4939, 0.9162], ["N", 0.1785, 0.7164, 0.4885], ["N", 0.4197, 0.4297, 0.6137], ["N", 0.3069, 0.2716, 0.4457], ["N", 0.0242, 0.2926, 0.1236], ["Al", 0.4044, 0.5774, 0.2256], ["Al", 0.6145, 0.2227, 0.4144], ["N", 0.6968, 0.0953, 0.348], ["Al", 0.5691, 0.779, 0.544], ["Al", 0.0175, 0.4787, 0.6411], ["O", 0.9124, 0.1379, 0.2858], ["N", 0.7296, 0.3398, 0.402], ["Si", 0.0745, 0.1351, 0.8879], ["Si", 0.9242, 0.2508, 0.0227], ["N", 0.9333, 0.8453, 0.0971], ["Si", 0.0178, 0.7659, 0.0094], ["N", 0.9066, 0.3656, 0.6501], ["N", 0.3216, 0.5177, 0.3553], ["N", 0.4046, 0.2924, 0.9669], ["O", 0.2434, 0.3542, 0.1874], ["O", 0.5542, 0.5033, 0.4618], ["N", 0.3, 0.9884, 0.4244], ["N", 0.1358, 0.1772, 0.5697], ["N", 0.7287, 0.9397, 0.9384], ["N", 0.1481, 0.0385, 0.8087], ["Al", 0.7185, 0.6429, 0.6677], ["Al", 0.1762, 0.4485, 0.3092], ["Al", 0.0751, 0.9069, 0.7367], ["N", 0.7943, 0.253, 0.0906], ["Al", 0.8284, 0.3235, 0.5213], ["Si", 0.0303, 0.7071, 0.4986], ["N", 0.503, 0.9255, 0.0498], ["Si", 0.1638, 0.3061, 0.4916], ["O", 0.3573, 0.0643, 0.8777], ["O", 0.8833, 0.1747, 0.5235], ["N", 0.5453, 0.1835, 0.5472], ["N", 0.9488, 0.6106, 0.0048], ["O", 0.7201, 0.7322, 0.0827], ["Al", 0.8448, 0.0783, 0.4137], ["Al", 0.043, 0.2241, 0.2702], ["N", 0.4046, 0.5341, 0.0764], ["Al", 0.4273, 0.3899, 0.8436], ["Al", 0.988, 0.143, 0.634], ["Al", 0.6203, 0.4383, 0.3385], ["Si", 0.2858, 0.0173, 0.7569]]}, "structure_after_r2scan": {"lattice_angstrom": [[11.524, -0.256, -0.082], [-0.256, 11.505, -0.015], [-0.082, -0.015, 11.505]], "sites_fractional": [["O", 0.7591, 0.9163, 0.736], ["N", 0.2689, 0.9449, 0.1512], ["N", 0.9438, 0.7354, 0.3722], ["Al", 0.2871, 0.7715, 0.5907], ["Al", 0.852, 0.8801, 0.6189], ["Si", 0.4959, 0.2341, 0.0647], ["N", 0.9468, 0.1122, 0.9573], ["N", 0.1124, 0.7339, 0.121], ["Al", 0.3316, 0.2384, 0.2811], ["N", 0.7029, 0.0087, 0.149], ["Al", 0.8124, 0.801, 0.4162], ["Si", 0.8948, 0.2937, 0.7802], ["N", 0.1649, 0.4081, 0.6129], ["Al", 0.4357, 0.2595, 0.632], ["Si", 0.6432, 0.964, 0.2869], ["N", 0.5297, 0.9371, 0.5453], ["Al", 0.6614, 0.7035, 0.2205], ["Si", 0.1582, 0.3369, 0.0731], ["O", 0.088, 0.5439, 0.2581], ["Al", 0.4061, 0.4118, 0.4467], ["Al", 0.786, 0.8838, 0.0847], ["Al", 0.4548, 0.8105, 0.9557], ["N", 0.0636, 0.7931, 0.8683], ["Si", 0.3173, 0.2001, 0.903], ["N", 0.0848, 0.3349, 0.3777], ["O", 0.5829, 0.1397, 0.9854], ["Al", 0.9624, 0.6975, 0.7706], ["O", 0.5159, 0.288, 0.7615], ["N", 0.1901, 0.1431, 0.2557], ["N", 0.7857, 0.7035, 0.8243], ["N", 0.2463, 0.8782, 0.7115], ["N", 0.1898, 0.2019, 0.9854], ["N", 0.4048, 0.1527, 0.1543], ["O", 0.5155, 0.5218, 0.8413], ["N", 0.4068, 0.7685, 0.4688], ["Si", 0.555, 0.5063, 0.6051], ["N", 0.3097, 0.7331, 0.9629], ["Al", 0.4729, 0.6593, 0.7677], ["Si", 0.7083, 0.353, 0.0333], ["Al", 0.4239, 0.9873, 0.1703], ["Si", 0.5172, 0.0588, 0.6233], ["O", 0.8559, 0.9459, 0.4773], ["Al", 0.8308, 0.0419, 0.8337], ["Al", 0.6323, 0.1968, 0.8084], ["N", 0.7389, 0.7607, 0.5545], ["O", 0.2905, 0.2652, 0.778], ["N", 0.7048, 0.8308, 0.3029], ["N", 0.553, 0.6521, 0.6358], ["N", 0.5831, 0.5657, 0.2402], ["Al", 0.777, 0.1506, 0.2096], ["N", 0.5881, 0.3404, 0.1196], ["Al", 0.0075, 0.808, 0.2408], ["Si", 0.4281, 0.9162, 0.4305], ["N", 0.0277, 0.5542, 0.7835], ["Al", 0.2841, 0.506, 0.6826], ["Al", 0.2961, 0.5558, 0.9721], ["O", 0.2993, 0.4756, 0.8378], ["O", 0.331, 0.7131, 0.2354], ["Al", 0.2901, 0.6784, 0.387], ["N", 0.988, 0.7893, 0.6357], ["N", 0.3141, 0.6635, 0.7137], ["Al", 0.2607, 0.7877, 0.1176], ["O", 0.4904, 0.3185, 0.3387], ["N", 0.9239, 0.3659, 0.9159], ["Al", 0.6589, 0.4676, 0.835], ["N", 0.7902, 0.1832, 0.7791], ["N", 0.4985, 0.9475, 0.3018], ["O", 0.0648, 0.9306, 0.3047], ["Al", 0.7914, 0.6367, 0.983], ["Al", 0.5584, 0.4973, 0.0889], ["O", 0.9786, 0.5763, 0.5379], ["N", 0.1407, 0.4771, 0.0087], ["Al", 0.2755, 0.1111, 0.5151], ["Al", 0.2282, 0.7554, 0.8224], ["N", 0.0303, 0.2265, 0.7741], ["Si", 0.6197, 0.0062, 0.0205], ["N", 0.7017, 0.5043, 0.0011], ["Al", 0.0677, 0.5795, 0.1205], ["O", 0.5761, 0.0625, 0.7519], ["Si", 0.6948, 0.8307, 0.8342], ["O", 0.6731, 0.326, 0.8953], ["Al", 0.1604, 0.2739, 0.7018], ["Al", 0.2419, 0.0985, 0.1133], ["Al", 0.2004, 0.9875, 0.3], ["N", 0.6845, 0.4845, 0.6784], ["O", 0.9473, 0.0029, 0.7002], ["N", 0.3637, 0.093, 0.6504], ["N", 0.5531, 0.7808, 0.8426], ["Si", 0.0085, 0.4953, 0.9159], ["N", 0.1743, 0.7166, 0.4853], ["N", 0.4175, 0.4297, 0.6198], ["N", 0.3073, 0.2705, 0.4546], ["N", 0.0298, 0.2888, 0.123], ["Al", 0.4078, 0.5789, 0.227], ["Al", 0.6122, 0.2179, 0.4137], ["N", 0.6966, 0.0961, 0.3489], ["Al", 0.5672, 0.7817, 0.5435], ["Al", 0.0173, 0.4787, 0.6408], ["O", 0.9142, 0.1368, 0.286], ["N", 0.7242, 0.3394, 0.4018], ["Si", 0.0732, 0.1343, 0.8867], ["Si", 0.9256, 0.2502, 0.0225], ["N", 0.9307, 0.8439, 0.094], ["Si", 0.0169, 0.7662, 0.0105], ["N", 0.9013, 0.3678, 0.6534], ["N", 0.3234, 0.5177, 0.3576], ["N", 0.4111, 0.2951, 0.9645], ["O", 0.2497, 0.357, 0.1863], ["O", 0.5522, 0.492, 0.463], ["N", 0.3017, 0.9885, 0.4243], ["N", 0.1334, 0.1737, 0.5692], ["N", 0.727, 0.9407, 0.9393], ["N", 0.147, 0.0396, 0.8087], ["Al", 0.7182, 0.6459, 0.6655], ["Al", 0.1799, 0.4458, 0.3062], ["Al", 0.0743, 0.9059, 0.737], ["N", 0.7973, 0.256, 0.0914], ["Al", 0.8218, 0.3241, 0.5241], ["Si", 0.0257, 0.7051, 0.4963], ["N", 0.5012, 0.9234, 0.0498], ["Si", 0.164, 0.3036, 0.492], ["O", 0.3553, 0.0669, 0.88], ["O", 0.8805, 0.1781, 0.5252], ["N", 0.5435, 0.1848, 0.5473], ["N", 0.9508, 0.6091, 0.0042], ["O", 0.7171, 0.7336, 0.0809], ["Al", 0.8445, 0.0806, 0.414], ["Al", 0.0505, 0.2188, 0.2681], ["N", 0.411, 0.5392, 0.0759], ["Al", 0.4256, 0.3889, 0.8351], ["Al", 0.9854, 0.1399, 0.6328], ["Al", 0.6168, 0.4334, 0.3357], ["Si", 0.2837, 0.0179, 0.7585]]}, "run_times": ["r²SCAN and HSE06 on the channel's crystal in our DFT code (4 atoms): 11 s on 16 vCPUs (Intel Xeon).", "melt and quench of the insulator on the channel with PET-MAD, 10 runs (317 atoms): 790 to 1,867 s each on 16 vCPUs (AMD EPYC, Intel Xeon).", "r²SCAN relaxation of the stack in our DFT code, 10 runs (407 atoms): 288 to 998 s each on 16 vCPUs (AMD EPYC, Intel Xeon).", "melt, quench and vibrations of the glass with PET-MAD, on its energy's gradient, 6 runs (133 atoms): 2,555 to 2,663 s each on 4 vCPUs (Intel Xeon).", "r²SCAN relaxation of the glass in our DFT code, 6 runs (133 atoms): 135 to 362 s each on 16 vCPUs (AMD EPYC, Intel Xeon).", "levels of the glass in our DFT code, once with HSE06 and twice with dielectric-dependent PBE0, 6 runs (133 atoms): 129 to 363 s each on 16 vCPUs (AMD EPYC, Intel Xeon)."]}